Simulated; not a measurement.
{"fragment": "CN", "formula": "CN", "face": "tetragonal MoSi₂(112)", "about": "Part of a network of reactions for the thermal atomic layer deposition of MoSi2 on itself. The slab was cut from the crystal at rev-vdW-DF2's lattice (a = 3.215, c = 7.867 Å), and is 8.3 Å thick, with its lowest 57% of atoms held and Si outermost. In rev-vdW-DF2 it had the lowest surface energy of 19 endings of 9 low-index faces that aren't polar, each in its smallest cell, at chemical potentials midway between those of the film's equilibria with its two neighbouring solids. In rev-vdW-DF2's tests of this slab with Cl, CO and an adatom, a finer k-mesh than the energies' moved an energy of adsorption by up to 0.02 eV (1.8%), a wider cell (where the site was the same) by 0.03 eV (2.3%), and more held layers by 0.09 eV (7.4%), where the percentages are of those energies' mean size. Its outer atoms shift off their symmetric places, in patterns that lie within 0.02 eV a cell of one another. The film is taken to be this form of the crystal, though it may grow in another, or be amorphous.", "method": "Plane-wave PAW DFT. rev-vdW-DF2 made the structures and vibrations, from starts that learned potentials proposed, and r²SCAN+rVV10, optB88-vdW and RPBE are single points on those structures. optB88-vdW is close kin to rev-vdW-DF2, so their agreement shows little, and RPBE has no dispersion, so it binds large fragments too weakly. A star marks what is adsorbed. Each fragment is alone in its cell on a clean face, where a film that grows is crowded and rough. Energies are electronic, with no zero-point energy unless they say so. The slab is Mo24Si60, with its lowest 48 atoms held, in a cell of 1.24 nm² by 25 Å, with a dipole correction. Its k-mesh is 2×2 shifted for structures and 3×3 for energies, which are extrapolated from a Gaussian smearing of 0.2 eV. Each energy had a search for lower electronic states. rev-vdW-DF2's also tested for a magnet, and the other methods have spin only where it found one. Free molecules and solids were relaxed in rev-vdW-DF2 too, in cells and meshes of their own, and each method has one cutoff for them and the slab. Atoms count as bonded within 1.22 times the sum of their covalent radii plus 0.1 Å, and hollows of different stacking aren't told apart. Wavenumbers are with the slab held still, so by the reduced mass the stretch of a bond to one of its atoms is too low, by up to about half where that atom is much the lighter.", "search": "The learned potential PET-MAD relaxed 40 starts, which were made by docking it at random sites. It then tried 16 changes to the lowest. Another learned potential relaxed 48 more starts. DFT relaxed 5 of the proposed structures.", "known_errors": ["Against 9 binding energies of H, O and small molecules on Ru, Rh and Ir, derived from measurements, the mean absolute error was 0.33 eV (29% of the mean size) in rev-vdW-DF2, 0.49 (43%) in r²SCAN+rVV10, 0.33 (29%) in optB88-vdW and 0.29 (25%) in RPBE. In rev-vdW-DF2, all of them were too strong. RPBE's error is mostly that of NH₃ and two alkanes, which it binds too weakly or not at all. In rev-vdW-DF2, 7 differences between them of over 0.2 eV (0.61 on average) were 25% off, and 100% had the right sign. So rev-vdW-DF2 missed our pass mark (0.2 eV and 25%, with differences under 50% off and 85% right in sign). Trends between faces are barely tested. No measured case had a halogen, a precursor or a large ligand, or was on Mo or a compound.", "A random 75 early fragments were searched again, about three times as hard and from another seed. In rev-vdW-DF2 that found a state over 0.1 eV lower (3% of a mean formation energy) in 6 of them, by at most 0.8 eV. The larger ones among them had had about 50 to 65 starts on PET-MAD, where later ones have 112."], "formation_energy_eV": {"reaction": "CH4(g) + NH3(g) → CN* + 3.5 H2(g)", "rev-vdW-DF2": 2.31, "r²SCAN+rVV10": 2.59, "optB88-vdW": 2.14, "RPBE": 2.51, "range": "0.45 eV, 19% of their mean size (0.45 eV without RPBE)", "signs": "agree"}, "in_rev-vdW-DF2": {"bonded": "C to 1 Si", "bonds_to_the_slab_Å": {"C1–Si(s)": [1.86]}, "own_bonds_Å": {"C1–N2": 1.17}, "bader_charge_e": -0.86, "bader_charges_e": {"C1": 0.26, "N2": -1.11}, "work_function_eV": {"clean": 4.58, "with_it": 5.41}, "largest_move_of_a_slab_atom_Å": 0.11, "poses_and_their_eV_above_it_on_the_structures_mesh": [["C to 1 Si", 0.0], ["N to 1 Si", 0.26], ["C to 1 Mo and 1 Si; N to 1 Si", 0.33]], "structure_Å": "C1 0.00 0.00 1.97; N2 -0.02 0.07 3.13; Si(s) 0.08 -0.04 0.11"}, "run_times": ["a search for a fragment's poses with the learned potential PET-MAD (86 atoms): 205 s on 16 vCPUs (AMD EPYC).", "relaxations with a learned potential, and not DFT (86 atoms): 8 s on one shared H100.", "rev-vdW-DF2 relaxation of a slab, 6 runs (84 to 86 atoms): 23 to 119 s each on 16 vCPUs (AMD EPYC).", "rev-vdW-DF2 single point on a slab, with a search for lower electronic states, 3 runs (84 to 86 atoms): 16 to 298 s each on 16 vCPUs (AMD EPYC).", "r²SCAN+rVV10 single point on a slab, with a search for lower electronic states, 2 runs (84 to 86 atoms): 92 to 173 s each on 16 vCPUs (AMD EPYC).", "optB88-vdW single point on a slab, with a search for lower electronic states, 2 runs (84 to 86 atoms): 29 to 35 s each on 16 vCPUs (AMD EPYC).", "RPBE single point on a slab, with a search for lower electronic states, 2 runs (84 to 86 atoms): 41 to 47 s each on 16 vCPUs (AMD EPYC).", "rev-vdW-DF2 force constants of an adsorbate by finite differences in the DFT code (86 atoms): 219 s on 16 vCPUs (AMD EPYC)."]}